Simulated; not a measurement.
{"series": "Capture at the (+3/+2) level of Al_Zr in Hf₀.₅Zr₀.₅O₂ in hafnia's polar orthorhombic form, with Hf and Zr in alternate (001) planes, alone and with a neighbouring defect", "what_changes": "the neighbour", "about": "These values are gathered from the members' own records, and the series may have further members that aren't given here. A pair of members is compared in the methods that have both. The methods disagree on it if two put it in opposite orders, each by more than any stated margin, and it's otherwise too close to tell if one is within that margin. Signs are counted likewise. A percentage is null where the mean size is within the margin. Agreement between methods doesn't show that they're right.", "quantities": [{"quantity": "the level above the valence band, in eV", "methods_and_checks": ["DFT, in supercells of 120 to 224 sites, with the screened hybrid HSE06, r²SCAN with 1/ε∞ of exact exchange (DD-r²SCAN), the middle-range hybrid HISS and plain r²SCAN. Each has its own band edges and its own curves, along the line between the two charges' minima. A small v is a vacancy. HSE06's levels passed their lab check, missing 55 measured ones, mostly in Si, Ge and GaN, by 0.13 eV on average (10% of the gap), while HISS's and r²SCAN's failed it. HSE06's differences within a host missed by 0.14 eV, nearly their own mean size, its only three in oxides were about 0.4 eV too shallow, and no gate oxide or silicon nitride was checked."], "members": [{"member": "Al_Zr–C_O", "note": "It lies on site 1 of O's 4 kinds (1 Hf and 2 Zr at a mean 2.11 Å in the crystal). Its own record has further notes. In Al_Zr–C_O(+3), Al has left its site. In Al_Zr–C_O(+3), C has left its site. In Al_Zr–C_O(+2), C has left its site.", "HSE06": 3.38, "DD-r²SCAN": 3.63, "HISS": 3.91, "r²SCAN": 2.48}, {"member": "Al_Zr–N_O", "note": "It lies on site 1 of O's 4 kinds (1 Hf and 2 Zr at a mean 2.11 Å in the crystal). +2 is never the stable charge. Its own record has further notes. In Al_Zr–N_O(+2), N has left its site.", "HSE06": 2.07, "DD-r²SCAN": 2.41, "HISS": 2.63, "r²SCAN": 1.22}], "agreement": {"margin": 0.03, "all methods": {"on_each_member's_sign": {"agree": 2, "disagree": 0}, "on_each_pair's_order": {"agree": 1, "disagree": 0}}, "DD-r²SCAN against HSE06": {"on_each_member's_sign": {"agree": 2, "disagree": 0}, "on_each_pair's_order": {"agree": 1, "disagree": 0}, "mean_difference": 0.295, "mean_absolute_difference_as_percent_of_the_mean_size": 10.8, "mean_absolute_difference_in_changes_between_members_as_percent_of_their_mean_size": 6.9}, "HISS against HSE06": {"on_each_member's_sign": {"agree": 2, "disagree": 0}, "on_each_pair's_order": {"agree": 1, "disagree": 0}, "mean_difference": 0.545, "mean_absolute_difference_as_percent_of_the_mean_size": 20.0, "mean_absolute_difference_in_changes_between_members_as_percent_of_their_mean_size": 2.3}, "r²SCAN against HSE06": {"on_each_member's_sign": {"agree": 2, "disagree": 0}, "on_each_pair's_order": {"agree": 1, "disagree": 0}, "mean_difference": -0.875, "mean_absolute_difference_as_percent_of_the_mean_size": 32.1, "mean_absolute_difference_in_changes_between_members_as_percent_of_their_mean_size": 3.8}}}, {"quantity": "the mean of the two charges' relaxation energies, in eV", "methods_and_checks": ["DFT, in supercells of 120 to 224 sites, with the screened hybrid HSE06, r²SCAN with 1/ε∞ of exact exchange (DD-r²SCAN), the middle-range hybrid HISS and plain r²SCAN. Each has its own band edges and its own curves, along the line between the two charges' minima. A small v is a vacancy. These missed their lab check: 20 in HSE06, mostly in GaN, were too large by 0.17 eV on average (53% of their mean), as an offset and not a factor, though changes within a host were good to 28%."], "members": [{"member": "Al_Zr–C_O", "note": "It lies on site 1 of O's 4 kinds (1 Hf and 2 Zr at a mean 2.11 Å in the crystal). Its own record has further notes. In Al_Zr–C_O(+3), Al has left its site. In Al_Zr–C_O(+3), C has left its site. In Al_Zr–C_O(+2), C has left its site.", "HSE06": 1.54, "DD-r²SCAN": 1.62, "HISS": 1.7, "r²SCAN": 1.45}, {"member": "Al_Zr–N_O", "note": "It lies on site 1 of O's 4 kinds (1 Hf and 2 Zr at a mean 2.11 Å in the crystal). +2 is never the stable charge. Its own record has further notes. In Al_Zr–N_O(+2), N has left its site.", "HSE06": 1.59, "DD-r²SCAN": 1.64, "HISS": 1.69, "r²SCAN": 1.45}], "agreement": {"margin": 0.03, "all methods": {"on_each_member's_sign": {"agree": 2, "disagree": 0}, "on_each_pair's_order": {"agree": 0, "disagree": 0, "too_close_to_tell": 1}}, "DD-r²SCAN against HSE06": {"on_each_member's_sign": {"agree": 2, "disagree": 0}, "on_each_pair's_order": {"agree": 0, "disagree": 0, "too_close_to_tell": 1}, "mean_difference": 0.065, "mean_absolute_difference_as_percent_of_the_mean_size": 4.2, "mean_absolute_difference_in_changes_between_members_as_percent_of_their_mean_size": 60.0}, "HISS against HSE06": {"on_each_member's_sign": {"agree": 2, "disagree": 0}, "on_each_pair's_order": {"agree": 0, "disagree": 0, "too_close_to_tell": 1}, "mean_absolute_difference_as_percent_of_the_mean_size": 8.3, "mean_absolute_difference_in_changes_between_members_as_percent_of_their_mean_size": 120.0}, "r²SCAN against HSE06": {"on_each_member's_sign": {"agree": 2, "disagree": 0}, "on_each_pair's_order": {"agree": 0, "disagree": 0, "too_close_to_tell": 1}, "mean_difference": -0.115, "mean_absolute_difference_as_percent_of_the_mean_size": 7.3, "mean_absolute_difference_in_changes_between_members_as_percent_of_their_mean_size": 100.0}}}, {"quantity": "the classical barrier to capturing an electron, in eV, where the level is in the gap and the curves give one under 2.5", "methods_and_checks": ["DFT, in supercells of 120 to 224 sites, with the screened hybrid HSE06, r²SCAN with 1/ε∞ of exact exchange (DD-r²SCAN), the middle-range hybrid HISS and plain r²SCAN. Each has its own band edges and its own curves, along the line between the two charges' minima. A small v is a vacancy. These missed their lab check: half of 16 in HSE06 were 0.12 to 2.3 eV where the measured activation energy is under 0.09, so a high one doesn't show that the real capture is slow."], "members": [{"member": "Al_Zr–C_O", "note": "It lies on site 1 of O's 4 kinds (1 Hf and 2 Zr at a mean 2.11 Å in the crystal). Its own record has further notes. In Al_Zr–C_O(+3), Al has left its site. In Al_Zr–C_O(+3), C has left its site. In Al_Zr–C_O(+2), C has left its site. DD-r²SCAN's, HISS's and r²SCAN's rest on an extended curve."}, {"member": "Al_Zr–N_O", "note": "It lies on site 1 of O's 4 kinds (1 Hf and 2 Zr at a mean 2.11 Å in the crystal). +2 is never the stable charge. Its own record has further notes. In Al_Zr–N_O(+2), N has left its site."}]}, {"quantity": "the classical barrier to capturing a hole, in eV, where the level is in the gap and the curves give one under 2.5", "methods_and_checks": ["DFT, in supercells of 120 to 224 sites, with the screened hybrid HSE06, r²SCAN with 1/ε∞ of exact exchange (DD-r²SCAN), the middle-range hybrid HISS and plain r²SCAN. Each has its own band edges and its own curves, along the line between the two charges' minima. A small v is a vacancy. These missed their lab check: half of 16 in HSE06 were 0.12 to 2.3 eV where the measured activation energy is under 0.09, so a high one doesn't show that the real capture is slow."], "members": [{"member": "Al_Zr–C_O", "note": "It lies on site 1 of O's 4 kinds (1 Hf and 2 Zr at a mean 2.11 Å in the crystal). Its own record has further notes. In Al_Zr–C_O(+3), Al has left its site. In Al_Zr–C_O(+3), C has left its site. In Al_Zr–C_O(+2), C has left its site."}, {"member": "Al_Zr–N_O", "note": "It lies on site 1 of O's 4 kinds (1 Hf and 2 Zr at a mean 2.11 Å in the crystal). +2 is never the stable charge. Its own record has further notes. In Al_Zr–N_O(+2), N has left its site.", "HSE06": 0.05, "r²SCAN": 0.01}]}]}